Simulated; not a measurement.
{"material": "amorphous NbTaO₅ on Si", "family": "amorphous insulators on silicon, germanium and other cubic channels", "design": {"channel": "Si", "host": "Nb", "guest": "Ta", "share": 0.5, "nitrogen": 0}, "what": "one periodic stack of amorphous NbTaO₅ and Si(001), with two interfaces", "formula": "Nb16Ta16O96Si88", "method": "A stack is periodic, with two abrupt interfaces on Si(001), and has no native oxide, interlayer, hydrogen or fixed charge. The insulator has just enough extra anions to take the electrons of the faces' cut bonds. The insulator was melted and quenched between the faces by the learned potential PET-MAD, with every mass set to 25 u, under restraints that keep the channel whole, its back bonds free of anions, the anions apart and the film unpolarised. Then r²SCAN relaxed it for up to about eight steps at one k-point, with the channel's inner planes held, and lined up the two sides by the potentials at their atoms. The insulator's edges are medians over 6 cells of the glass alone, which PET-MAD quenched and r²SCAN relaxed. They are from PBE0 with 1/ε∞ of exact exchange, in one snapshot of PET-MAD's zero-point and 300 K vibrations. The channel's edges are HSE06's at r²SCAN's lattice, with the valence edge raised as spin–orbit coupling raises r²SCAN's. The code is our DFT code, but for the channel's lattice and spin–orbit shift and the glass's ε∞, which are VASP's.", "check_against_measurements": {"summary": "This method failed its check, against internal photoemission from one group on 12 channels and photoemission from seven groups on silicon. Between channels, a change in the insulator's conduction edge over the channel's valence edge was 0.68 eV off (root mean square), where 0.5 was allowed and predicting no change gives 0.70. A change of insulator was 0.69 eV off for electrons, against 0.64, and 0.87 for holes, against 0.92. Without silica, both were about twice as far off as predicting no change. Against internal photoemission, the conduction edges of insulators other than silica lay 0.5 eV too low on silicon, on average, and 0.5 eV too high on germanium. Barriers for holes were 0.7 eV too high on average, and Al₂O₃'s and HfO₂'s on silicon 0.9 to 2.3 eV too high. Nine of the alloy channels weren't compared, SiGe among them. The channel's gap, which the barrier for electrons subtracts, is unchecked, as are the density, the permittivity and the bonds.", "properties": {}}, "caveats": ["The potential feels no long-range field, and it sets where the ions near the interface end up, and so the interface's dipole. Melting eight pairs again in r²SCAN moved their mean barriers by up to 0.7 eV, and the standard errors leave that out.", "A stack has a gap if r²SCAN gives it over 0.3 eV at its one k-point. The others are averaged in, and the mean is unsound if they are the majority.", "By our own rule, a cell is partly crystallised if its cations' strongest Bragg peak is over half a perfect crystal's. Glassy ones have 0.15 to 0.4 of it, and some lie between.", "The hybrid's gaps of these glasses can miss those of real films by about 2 eV either way. Silica's is 9.9 eV against a measured 8.9 (Afanas'ev and Stesmans, 2000)."], "against_photoemission": "This very pair wasn't compared. In the check's Ta₂O₅ on Si, the barrier for holes is 0.53 eV above one group's measured value. This design may miss by another amount.", "this_stack": {"electron_barrier_ev": -0.114, "hole_barrier_ev": 4.084, "r2scan_gap_at_one_k_point_ev": 0.035}, "mean_of_all_stacks": {"electron_barrier_ev": 0.325, "hole_barrier_ev": 3.646, "percent_with_a_gap": 60.0}, "partly_crystallised": false, "strongest_bragg_peak_of_the_cations": 0.213, "mean_atom_of_the_channel_faces": {"bonds_to_insulator_anions": 2.125, "bonds_to_insulator_cations": 0.0, "bonds_along_the_face": 0.0, "share_with_under_four_bonds": 0.0}, "largest_force_left_ev_angstrom": 0.07, "quench_ps": 13.8, "structure_from_learned_potential": {"lattice_angstrom": [[10.88, 0.0, 0.0], [0.0, 10.88, 0.0], [0.0, 0.0, 33.802]], "sites_fractional": [["Si", 0.0216, 0.0279, 0.4259], ["Si", 0.2277, 0.228, 0.4068], ["Si", 0.9832, 0.5195, 0.4031], ["Si", 0.2935, 0.8071, 0.3999], ["Si", 0.501, 0.0021, 0.3902], ["Si", 0.6997, 0.2044, 0.4053], ["Si", 0.5094, 0.5264, 0.3956], ["Si", 0.7376, 0.7089, 0.4055], ["Si", 0.1154, 0.3762, 0.368], ["Si", 0.3668, 0.1356, 0.3593], ["Si", 0.1215, 0.8914, 0.365], ["Si", 0.3696, 0.64, 0.3596], ["Si", 0.6198, 0.3672, 0.3637], ["Si", 0.8759, 0.1117, 0.3709], ["Si", 0.6395, 0.8666, 0.3628], ["Si", 0.8718, 0.6279, 0.3573], ["Si", 0.9939, 0.2469, 0.3261], ["Si", 0.2459, 0.0013, 0.3213], ["Si", 0.0064, 0.7571, 0.3227], ["Si", 0.2441, 0.4989, 0.3243], ["Si", 0.4984, 0.2528, 0.3206], ["Si", 0.758, 0.9992, 0.3237], ["Si", 0.5054, 0.7533, 0.3208], ["Si", 0.7462, 0.4935, 0.3218], ["Si", 0.125, 0.125, 0.2816], ["Si", 0.375, 0.375, 0.2816], ["Si", 0.125, 0.625, 0.2816], ["Si", 0.375, 0.875, 0.2816], ["Si", 0.625, 0.125, 0.2816], ["Si", 0.875, 0.375, 0.2816], ["Si", 0.625, 0.625, 0.2816], ["Si", 0.875, 0.875, 0.2816], ["Si", 0.0, 0.0, 0.2414], ["Si", 0.25, 0.25, 0.2414], ["Si", 0.0, 0.5, 0.2414], ["Si", 0.25, 0.75, 0.2414], ["Si", 0.5, 0.0, 0.2414], ["Si", 0.75, 0.25, 0.2414], ["Si", 0.5, 0.5, 0.2414], ["Si", 0.75, 0.75, 0.2414], ["Si", 0.125, 0.375, 0.2012], ["Si", 0.375, 0.125, 0.2012], ["Si", 0.125, 0.875, 0.2012], ["Si", 0.375, 0.625, 0.2012], ["Si", 0.625, 0.375, 0.2012], ["Si", 0.875, 0.125, 0.2012], ["Si", 0.625, 0.875, 0.2012], ["Si", 0.875, 0.625, 0.2012], ["Si", 0.0, 0.25, 0.1609], ["Si", 0.25, 0.0, 0.1609], ["Si", 0.0, 0.75, 0.1609], ["Si", 0.25, 0.5, 0.1609], ["Si", 0.5, 0.25, 0.1609], ["Si", 0.75, 0.0, 0.1609], ["Si", 0.5, 0.75, 0.1609], ["Si", 0.75, 0.5, 0.1609], ["Si", 0.125, 0.125, 0.1207], ["Si", 0.375, 0.375, 0.1207], ["Si", 0.125, 0.625, 0.1207], ["Si", 0.375, 0.875, 0.1207], ["Si", 0.625, 0.125, 0.1207], ["Si", 0.875, 0.375, 0.1207], ["Si", 0.625, 0.625, 0.1207], ["Si", 0.875, 0.875, 0.1207], ["Si", 0.9993, 0.9963, 0.0794], ["Si", 0.2544, 0.2449, 0.0801], ["Si", 0.997, 0.4997, 0.0821], ["Si", 0.2489, 0.7549, 0.0801], ["Si", 0.4965, 0.0036, 0.0764], ["Si", 0.7413, 0.256, 0.0804], ["Si", 0.4978, 0.5038, 0.0815], ["Si", 0.7526, 0.7497, 0.0793], ["Si", 0.125, 0.3758, 0.0449], ["Si", 0.3708, 0.1289, 0.0321], ["Si", 0.1221, 0.8686, 0.0361], ["Si", 0.3837, 0.6376, 0.0433], ["Si", 0.6112, 0.3771, 0.0388], ["Si", 0.8719, 0.1324, 0.0439], ["Si", 0.6301, 0.8771, 0.0383], ["Si", 0.8762, 0.6175, 0.0394], ["Si", 0.0129, 0.2387, 0.0053], ["Si", 0.2115, 0.0237, 0.9949], ["Si", 0.0367, 0.6981, 0.9996], ["Si", 0.2545, 0.5065, 0.0103], ["Si", 0.4561, 0.3021, 0.9934], ["Si", 0.7636, 0.0073, 0.0009], ["Si", 0.5816, 0.7592, 0.9821], ["Si", 0.724, 0.5158, 0.0007], ["O", 0.6697, 0.6217, 0.5788], ["O", 0.8569, 0.5677, 0.6758], ["Nb", 0.0329, 0.5679, 0.6941], ["O", 0.5494, 0.6969, 0.8833], ["O", 0.6691, 0.8525, 0.8113], ["O", 0.9224, 0.5939, 0.5913], ["O", 0.824, 0.9217, 0.7553], ["O", 0.9938, 0.414, 0.7207], ["O", 0.1853, 0.6064, 0.5867], ["Ta", 0.4129, 0.3834, 0.8866], ["O", 0.5164, 0.284, 0.9479], ["O", 0.6791, 0.5288, 0.5053], ["O", 0.3728, 0.058, 0.8474], ["Nb", 0.8714, 0.3695, 0.922], ["O", 0.1478, 0.4747, 0.7886], ["O", 0.427, 0.4299, 0.519], ["Nb", 0.3981, 0.7179, 0.9094], ["O", 0.4025, 0.8139, 0.7252], ["Nb", 0.7751, 0.6275, 0.6214], ["O", 0.3377, 0.8601, 0.8895], ["O", 0.1376, 0.7761, 0.5236], ["Nb", 0.3261, 0.4422, 0.4753], ["O", 0.0706, 0.0031, 0.6607], ["O", 0.7522, 0.4247, 0.7362], ["O", 0.8116, 0.6896, 0.8951], ["O", 0.435, 0.1667, 0.7042], ["O", 0.9814, 0.1575, 0.7262], ["O", 0.64, 0.5645, 0.656], ["O", 0.3408, 0.6465, 0.6694], ["Ta", 0.3055, 0.5446, 0.6281], ["O", 0.3572, 0.3966, 0.6525], ["O", 0.5228, 0.5822, 0.7288], ["O", 0.1504, 0.1051, 0.4192], ["O", 0.2187, 0.2436, 0.7408], ["Ta", 0.508, 0.1362, 0.8253], ["O", 0.1284, 0.5141, 0.6549], ["O", 0.0367, 0.8917, 0.4504], ["Ta", 0.8818, 0.3015, 0.7442], ["O", 0.4554, 0.055, 0.9276], ["O", 0.3047, 0.2359, 0.9017], ["Nb", 0.427, 0.9901, 0.7283], ["O", 0.1105, 0.133, 0.9937], ["O", 0.4331, 0.26, 0.7946], ["O", 0.2167, 0.6619, 0.9105], ["Ta", 0.0518, 0.685, 0.5648], ["O", 0.6187, 0.6157, 0.9876], ["O", 0.9511, 0.2872, 0.9649], ["O", 0.5918, 0.1, 0.4138], ["O", 0.9866, 0.2844, 0.8813], ["O", 0.7992, 0.4585, 0.8774], ["O", 0.1194, 0.06, 0.8647], ["Ta", 0.8519, 0.2238, 0.4896], ["Ta", 0.8356, 0.5456, 0.4843], ["Nb", 0.7533, 0.0199, 0.7175], ["Nb", 0.0388, 0.9108, 0.8472], ["O", 0.0252, 0.8279, 0.8948], ["Ta", 0.0219, 0.1979, 0.8382], ["O", 0.7305, 0.25, 0.4501], ["O", 0.7898, 0.1412, 0.5282], ["O", 0.7747, 0.46, 0.959], ["Nb", 0.309, 0.0597, 0.9017], ["O", 0.6778, 0.1064, 0.8057], ["O", 0.9613, 0.6774, 0.7708], ["Nb", 0.1288, 0.1103, 0.7013], ["O", 0.5602, 0.4671, 0.8641], ["O", 0.2705, 0.2955, 0.4486], ["O", 0.8871, 0.8375, 0.8272], ["Nb", 0.1044, 0.74, 0.4695], ["O", 0.3046, 0.6631, 0.7832], ["O", 0.7311, 0.6182, 0.8121], ["O", 0.162, 0.6309, 0.7279], ["O", 0.4031, 0.9059, 0.4115], ["Nb", 0.1235, 0.646, 0.793], ["Ta", 0.6855, 0.5618, 0.7095], ["Ta", 0.8015, 0.7537, 0.7835], ["O", 0.0509, 0.6287, 0.4289], ["O", 0.4357, 0.491, 0.4365], ["Ta", 0.7478, 0.9796, 0.8383], ["O", 0.5297, 0.2419, 0.8713], ["O", 0.1363, 0.8303, 0.812], ["O", 0.0239, 0.8261, 0.5964], ["O", 0.8347, 0.985, 0.6709], ["O", 0.7524, 0.1899, 0.7261], ["Ta", 0.6112, 0.1492, 0.9213], ["O", 0.3434, 0.4029, 0.9871], ["O", 0.225, 0.994, 0.9477], ["O", 0.2093, 0.5539, 0.484], ["O", 0.6768, 0.0786, 0.9678], ["O", 0.9574, 0.115, 0.4607], ["O", 0.6793, 0.8111, 0.9487], ["O", 0.1482, 0.5982, 0.9892], ["O", 0.7372, 0.7094, 0.7319], ["O", 0.881, 0.4648, 0.4345], ["O", 0.8236, 0.9565, 0.8922], ["Ta", 0.2758, 0.3517, 0.7893], ["O", 0.2551, 0.7656, 0.4453], ["Nb", 0.3585, 0.6485, 0.7305], ["O", 0.3925, 0.5234, 0.9156], ["O", 0.2472, 0.0032, 0.7214], ["Ta", 0.3311, 0.3, 0.6993], ["O", 0.9615, 0.6393, 0.5114], ["O", 0.8009, 0.7911, 0.6298], ["O", 0.8899, 0.3886, 0.5067], ["O", 0.0633, 0.6208, 0.8459], ["O", 0.7974, 0.6938, 0.4498], ["Nb", 0.0568, 0.6402, 0.9021], ["Ta", 0.9575, 0.8738, 0.6474], ["O", 0.4467, 0.7659, 0.9606], ["O", 0.4625, 0.0179, 0.7781], ["O", 0.8685, 0.9301, 0.9763], ["Nb", 0.6868, 0.5823, 0.8654], ["O", 0.1705, 0.2369, 0.814], ["O", 0.6258, 0.363, 0.5727], ["O", 0.9201, 0.0553, 0.8268], ["O", 0.7561, 0.2359, 0.9102], ["O", 0.6175, 0.0343, 0.8729], ["O", 0.9213, 0.2867, 0.7968], ["O", 0.9756, 0.7193, 0.9549], ["O", 0.0106, 0.4884, 0.92], ["O", 0.4317, 0.5488, 0.5912], ["Nb", 0.5662, 0.4931, 0.5533], ["O", 0.3235, 0.4183, 0.8409], ["Ta", 0.8411, 0.8295, 0.929], ["O", 0.6183, 0.6189, 0.4086], ["O", 0.0093, 0.7531, 0.6795], ["O", 0.2008, 0.2237, 0.6673], ["O", 0.3427, 0.434, 0.7377], ["O", 0.5926, 0.9723, 0.7066]]}, "structure_after_r2scan": {"lattice_angstrom": [[10.88, 0.0, 0.0], [0.0, 10.88, 0.0], [0.0, 0.0, 33.802]], "sites_fractional": [["Si", 0.0195, 0.0293, 0.4202], ["Si", 0.2337, 0.2225, 0.4057], ["Si", 0.9853, 0.5128, 0.4016], ["Si", 0.2946, 0.8053, 0.4002], ["Si", 0.5006, 0.9993, 0.391], ["Si", 0.6958, 0.2036, 0.4058], ["Si", 0.5129, 0.5268, 0.3969], ["Si", 0.7405, 0.708, 0.4045], ["Si", 0.1201, 0.3725, 0.3683], ["Si", 0.3697, 0.132, 0.3585], ["Si", 0.1238, 0.8901, 0.3646], ["Si", 0.3716, 0.6384, 0.3608], ["Si", 0.6192, 0.3671, 0.3642], ["Si", 0.8708, 0.1153, 0.3702], ["Si", 0.6397, 0.8655, 0.3633], ["Si", 0.8748, 0.6265, 0.3569], ["Si", 0.9944, 0.2469, 0.326], ["Si", 0.2466, 0.0007, 0.3208], ["Si", 0.007, 0.7573, 0.3222], ["Si", 0.2454, 0.4992, 0.3245], ["Si", 0.4991, 0.2527, 0.3205], ["Si", 0.7561, 0.9982, 0.3235], ["Si", 0.5054, 0.7526, 0.3212], ["Si", 0.7462, 0.4932, 0.3219], ["Si", 0.125, 0.125, 0.2816], ["Si", 0.375, 0.375, 0.2816], ["Si", 0.125, 0.625, 0.2816], ["Si", 0.375, 0.875, 0.2816], ["Si", 0.625, 0.125, 0.2816], ["Si", 0.875, 0.375, 0.2816], ["Si", 0.625, 0.625, 0.2816], ["Si", 0.875, 0.875, 0.2816], ["Si", 0.0, 0.0, 0.2414], ["Si", 0.25, 0.25, 0.2414], ["Si", 0.0, 0.5, 0.2414], ["Si", 0.25, 0.75, 0.2414], ["Si", 0.5, 0.0, 0.2414], ["Si", 0.75, 0.25, 0.2414], ["Si", 0.5, 0.5, 0.2414], ["Si", 0.75, 0.75, 0.2414], ["Si", 0.125, 0.375, 0.2012], ["Si", 0.375, 0.125, 0.2012], ["Si", 0.125, 0.875, 0.2012], ["Si", 0.375, 0.625, 0.2012], ["Si", 0.625, 0.375, 0.2012], ["Si", 0.875, 0.125, 0.2012], ["Si", 0.625, 0.875, 0.2012], ["Si", 0.875, 0.625, 0.2012], ["Si", 0.0, 0.25, 0.1609], ["Si", 0.25, 0.0, 0.1609], ["Si", 0.0, 0.75, 0.1609], ["Si", 0.25, 0.5, 0.1609], ["Si", 0.5, 0.25, 0.1609], ["Si", 0.75, 0.0, 0.1609], ["Si", 0.5, 0.75, 0.1609], ["Si", 0.75, 0.5, 0.1609], ["Si", 0.125, 0.125, 0.1207], ["Si", 0.375, 0.375, 0.1207], ["Si", 0.125, 0.625, 0.1207], ["Si", 0.375, 0.875, 0.1207], ["Si", 0.625, 0.125, 0.1207], ["Si", 0.875, 0.375, 0.1207], ["Si", 0.625, 0.625, 0.1207], ["Si", 0.875, 0.875, 0.1207], ["Si", 0.0016, 0.9952, 0.0787], ["Si", 0.2548, 0.244, 0.0805], ["Si", 0.9979, 0.4992, 0.082], ["Si", 0.2527, 0.7511, 0.0795], ["Si", 0.4989, 0.002, 0.0767], ["Si", 0.7441, 0.253, 0.081], ["Si", 0.4957, 0.5064, 0.0816], ["Si", 0.7541, 0.7489, 0.0794], ["Si", 0.1293, 0.3779, 0.0451], ["Si", 0.375, 0.1295, 0.0331], ["Si", 0.1277, 0.8678, 0.0349], ["Si", 0.3951, 0.6462, 0.0402], ["Si", 0.6147, 0.3768, 0.0415], ["Si", 0.8748, 0.1336, 0.0426], ["Si", 0.634, 0.8772, 0.0383], ["Si", 0.8797, 0.6194, 0.0388], ["Si", 0.0201, 0.2405, 0.0059], ["Si", 0.2189, 0.0261, 0.9951], ["Si", 0.0419, 0.6978, 0.9983], ["Si", 0.2612, 0.5083, 0.0116], ["Si", 0.4613, 0.3032, 0.997], ["Si", 0.7692, 0.0018, 0.0012], ["Si", 0.5715, 0.7453, 0.9871], ["Si", 0.728, 0.511, 0.0028], ["O", 0.6647, 0.6494, 0.5741], ["O", 0.8642, 0.5734, 0.6743], ["Nb", 0.04, 0.5725, 0.6913], ["O", 0.5609, 0.6943, 0.8831], ["O", 0.6814, 0.8511, 0.8112], ["O", 0.921, 0.5939, 0.5874], ["O", 0.8325, 0.9268, 0.7534], ["O", 0.0008, 0.4176, 0.7174], ["O", 0.1881, 0.61, 0.5842], ["Ta", 0.4198, 0.3925, 0.8746], ["O", 0.5305, 0.275, 0.9539], ["O", 0.6881, 0.5279, 0.5043], ["O", 0.3919, 0.0525, 0.8462], ["Nb", 0.8759, 0.3667, 0.9232], ["O", 0.1463, 0.4754, 0.7828], ["O", 0.4483, 0.4135, 0.5208], ["Nb", 0.4043, 0.7158, 0.9074], ["O", 0.4092, 0.8205, 0.7251], ["Nb", 0.7711, 0.6282, 0.6153], ["O", 0.3421, 0.8567, 0.8883], ["O", 0.1366, 0.7783, 0.5205], ["Nb", 0.3417, 0.4226, 0.4765], ["O", 0.0763, 0.0031, 0.6557], ["O", 0.7604, 0.4286, 0.7337], ["O", 0.8221, 0.6856, 0.8924], ["O", 0.4445, 0.1733, 0.6998], ["O", 0.9886, 0.1608, 0.722], ["O", 0.6481, 0.5618, 0.6521], ["O", 0.3465, 0.6549, 0.666], ["Ta", 0.3115, 0.5525, 0.6245], ["O", 0.3617, 0.4036, 0.6482], ["O", 0.5328, 0.5901, 0.7238], ["O", 0.1524, 0.1026, 0.4181], ["O", 0.2262, 0.2486, 0.7364], ["Ta", 0.5218, 0.141, 0.8262], ["O", 0.135, 0.5178, 0.6521], ["O", 0.0277, 0.8922, 0.447], ["Ta", 0.8905, 0.3036, 0.7412], ["O", 0.4608, 0.0576, 0.9247], ["O", 0.3143, 0.2394, 0.8948], ["Nb", 0.4362, 0.9993, 0.7258], ["O", 0.1142, 0.1317, 0.9946], ["O", 0.4358, 0.2732, 0.8], ["O", 0.225, 0.6517, 0.9108], ["Ta", 0.054, 0.6844, 0.5609], ["O", 0.6197, 0.6033, 0.9874], ["O", 0.9681, 0.289, 0.9634], ["O", 0.5893, 0.0983, 0.4151], ["O", 0.9886, 0.2895, 0.8785], ["O", 0.7788, 0.4536, 0.8807], ["O", 0.1318, 0.0643, 0.8615], ["Ta", 0.858, 0.2246, 0.4867], ["Ta", 0.8421, 0.5425, 0.4809], ["Nb", 0.7639, 0.0234, 0.7147], ["Nb", 0.0546, 0.9118, 0.8439], ["O", 0.0447, 0.8295, 0.8907], ["Ta", 0.0293, 0.2028, 0.8361], ["O", 0.7256, 0.25, 0.451], ["O", 0.8049, 0.1453, 0.5275], ["O", 0.7847, 0.4514, 0.9621], ["Nb", 0.3136, 0.0664, 0.8992], ["O", 0.6855, 0.1053, 0.8042], ["O", 0.973, 0.6837, 0.7672], ["Nb", 0.1347, 0.1103, 0.6956], ["O", 0.5562, 0.4792, 0.8491], ["O", 0.2865, 0.2804, 0.4477], ["O", 0.9011, 0.8423, 0.8244], ["Nb", 0.0937, 0.746, 0.4666], ["O", 0.3143, 0.6588, 0.7799], ["O", 0.7532, 0.6189, 0.81], ["O", 0.1707, 0.6367, 0.7243], ["O", 0.4018, 0.9052, 0.4133], ["Nb", 0.1345, 0.6467, 0.7894], ["Ta", 0.699, 0.5648, 0.7057], ["Ta", 0.8136, 0.7566, 0.7811], ["O", 0.0505, 0.6163, 0.4309], ["O", 0.4443, 0.4899, 0.4385], ["Ta", 0.758, 0.9798, 0.8379], ["O", 0.543, 0.2527, 0.8722], ["O", 0.149, 0.8336, 0.8074], ["O", 0.0222, 0.8268, 0.5915], ["O", 0.8427, 0.9859, 0.6679], ["O", 0.759, 0.193, 0.7246], ["Ta", 0.6156, 0.1523, 0.9235], ["O", 0.3513, 0.4045, 0.988], ["O", 0.2359, 0.0068, 0.947], ["O", 0.2224, 0.5248, 0.4874], ["O", 0.6811, 0.0679, 0.9669], ["O", 0.9581, 0.1155, 0.457], ["O", 0.6801, 0.7943, 0.9521], ["O", 0.1523, 0.5965, 0.9891], ["O", 0.745, 0.7123, 0.7304], ["O", 0.8763, 0.4579, 0.4311], ["O", 0.8182, 0.9425, 0.8923], ["Ta", 0.2799, 0.3567, 0.7849], ["O", 0.2491, 0.7613, 0.4451], ["Nb", 0.3693, 0.6552, 0.7267], ["O", 0.4107, 0.5148, 0.9104], ["O", 0.2546, 0.0103, 0.717], ["Ta", 0.3375, 0.303, 0.6948], ["O", 0.9651, 0.6384, 0.5089], ["O", 0.8045, 0.7872, 0.6287], ["O", 0.9019, 0.389, 0.5035], ["O", 0.0785, 0.6242, 0.8426], ["O", 0.8054, 0.6947, 0.4485], ["Nb", 0.0648, 0.6426, 0.8994], ["Ta", 0.9614, 0.8736, 0.6428], ["O", 0.4483, 0.761, 0.9585], ["O", 0.4673, 0.0396, 0.7749], ["O", 0.8725, 0.9223, 0.9766], ["Nb", 0.6909, 0.5839, 0.8617], ["O", 0.1767, 0.2403, 0.81], ["O", 0.6521, 0.3962, 0.579], ["O", 0.9268, 0.0593, 0.8284], ["O", 0.7679, 0.2304, 0.9126], ["O", 0.6272, 0.0454, 0.8712], ["O", 0.9291, 0.2871, 0.794], ["O", 0.9831, 0.7193, 0.9525], ["O", 0.0067, 0.4937, 0.9154], ["O", 0.4376, 0.5602, 0.5881], ["Nb", 0.5751, 0.5018, 0.5512], ["O", 0.3085, 0.441, 0.8355], ["Ta", 0.8332, 0.8187, 0.9305], ["O", 0.6217, 0.6185, 0.4107], ["O", 0.0182, 0.7569, 0.6754], ["O", 0.2074, 0.2254, 0.6628], ["O", 0.3531, 0.4347, 0.7345], ["O", 0.6033, 0.9762, 0.7054]]}, "definitions": "The barrier for holes is the channel's valence edge less the insulator's, and that for electrons is the insulator's conduction edge less the channel's. By our own rule, the glass's valence edge passes over one filled level for every 20 anions, which in oxides usually puts it 0.2 to 0.7 eV under the highest, and with nitrogen can put it further. Its conduction edge passes over up to as many empty levels that are spread over fewer than ten atoms.", "run_times": ["r²SCAN and HSE06 on the channel's crystal in our DFT code (8 atoms): 26 s on 16 vCPUs (Intel Xeon).", "melt, quench and vibrations of the glass with PET-MAD, 6 runs (98 atoms): 1,525 to 1,622 s each on 4 vCPUs (AMD EPYC).", "r²SCAN relaxation of the glass in our DFT code, 6 runs (98 atoms): 204 to 607 s each on 16 vCPUs (AMD EPYC, Intel Xeon).", "levels of the glass in our DFT code, once with HSE06 and twice with dielectric-dependent PBE0, 6 runs (98 atoms): 235 to 574 s each on 16 vCPUs (AMD EPYC, Intel Xeon).", "melt and quench of the insulator on the channel with PET-MAD, 10 runs (216 atoms): 1,036 to 6,922 s each on 16 vCPUs (AMD EPYC).", "r²SCAN relaxation of the stack in our DFT code, 10 runs (216 atoms): 163 to 424 s each on 16 vCPUs (AMD EPYC, Intel Xeon)."]}